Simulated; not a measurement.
{"material": "amorphous SiO₂/largely crystalline HfO₂ with an oxide layer of 75% Zr and 25% Mg", "family": "dipole layers between amorphous silica and largely crystalline hafnia", "design": {"dopant": "Mg", "codopant": "Zr", "share": 75}, "added_cations_1e14_per_cm2": {"Mg": 1.81, "Zr": 5.44}, "method": "Learned potentials made this structure. NEP89 quenched the two films, and PET-MAD relaxed them, and then, with every mass set to 25 u, melted the middle of the stack at 5000 K, held it at 3200 K for 4.5 ps, cooled it to 1400 K in 9 ps and then to 100 K, and relaxed it. r²SCAN at 500 eV (PAW, Γ point, dipole correction) then relaxed it for up to 12 steps, towards 0.12 eV/Å. Atoms tagged 0 stayed where the potentials put them, and those tagged 2 moved as one body. The undoped stacks' and crystalline oxides' values were calculated beforehand in the DFT code, with the same PAW files. A threshold shift is the vacuum step of a blank, which is the same stack with a layer of HfO₂, less this stack's.", "check_against_measurements": "This method missed its check: for six elements, differences between mean shifts were 0.32 V off, where 0.25 was allowed and predicting no change gives 0.44. That supports a large change's direction, and not its size. The other quantities are unchecked. No measured shift was compared for Zr.", "limits": "There is no silicon channel, gate metal or fixed charge, and the layer was put at the interface by hand. The potentials have no explicit long-range electrostatics. PET-MAD's energies favour large dipoles more than r²SCAN's do, so it probably exaggerates differences between layers. The slab's free faces can set its gap. The melt's height is fixed by an assumed volume for each oxide, which the added thickness mostly repeats.", "note": "This is one small glass. Its step scatters from glass to glass by 0.6 to 1.2 V, depending on the layer, so only the mean of many is a prediction. A state's shares are as the DFT code divides it among the atoms, and another division would give other shares.", "zero_of_the_shifts": "The blank only adds HfO₂ to HfO₂, which should shift nothing, yet its vacuum step lies 0.26 ± 0.05 V from that of the stack with no layer, for an unknown cause. So the zero of these shifts is unsure by about that much, and those from the blank were mostly more negative than the measured ones. This layer's mean shift is negative from the blank and positive from the stack with no layer, so the calculation doesn't show which way it moves a threshold.", "threshold_shift_of_all_cells_V": {"mean": -0.092, "standard_error": 0.061, "cells": 128, "mean_from_the_stack_with_no_layer": 0.173}, "r2SCAN": {"vacuum_step_hafnia_less_silica_eV": -2.049, "slab_gap_eV": 3.5, "highest_filled_state_shares": {"Si": 0.04, "O": 0.94, "Hf": 0.0, "Zr": 0.0, "Mg": 0.02}, "lowest_empty_state_shares": {"Si": 0.0, "O": 0.39, "Hf": 0.58, "Zr": 0.03, "Mg": 0.0}, "threshold_shift_V": 0.505, "largest_force_left_eV_per_angstrom": 0.065, "dopants": {"Mg": {"effective_coordination_number": 4.28, "oxygen_bond_angstrom": 2.01, "share_of_its_oxygens_on_Si": 0.6, "share_of_its_oxygens_on_Hf": 0.4}, "Zr": {"effective_coordination_number": 5.33, "oxygen_bond_angstrom": 2.075, "share_of_its_oxygens_on_Si": 0.52, "share_of_its_oxygens_on_Hf": 0.52}}, "Si_O_Si_bridges": 39, "oxygens_on_one_Si": 18, "O_O_bonds": 0}, "structure_from_the_learned_potentials": {"cell_angstrom": [10.5, 10.5, 29.0], "elements": "Si O Si Si Si O O O O Si O O Si O O O O O Si O O Si O O Si Si O Si O Si O O O O Si O O Si O Si O O O Si Si O Si Si Si O Si O O O Si O O O O O O O O Si O O O O O Si O O Hf O Hf O O O O O O Hf O O O Hf Hf O Hf O O Hf Hf Hf O O Hf O Hf O O Hf Hf Hf O Hf O O O Hf O O Hf Hf Hf O O O O O O Hf O O Hf O O O O O O O O O O Hf O O Hf Hf O O O O O O O O O O O Zr Zr O O Zr Zr O Zr O O Mg O Zr Mg O", "tags": "0000100111000100000111001101100111011011100001101100001110011011110010002212121222122121222221112111211221222211221221211221112222211111121111111111111111111111111111", "positions_angstrom": [[8.664, 9.329, 6.351], [10.185, 8.838, 6.29], [7.684, 6.596, 6.204], [7.259, 2.282, 8.63], [8.065, 8.51, 11.796], [2.057, 10.131, 6.272], [5.978, 1.662, 7.837], [1.05, 6.398, 12.32], [2.869, 8.84, 12.328], [2.843, 2.419, 9.178], [9.453, 3.037, 5.358], [3.985, 9.291, 7.748], [4.941, 5.082, 6.378], [10.119, 10.407, 9.659], [10.035, 4.465, 7.607], [1.264, 8.725, 8.336], [8.048, 9.364, 7.871], [1.68, 3.224, 8.404], [7.469, 8.053, 8.671], [4.544, 3.369, 12.242], [3.492, 7.428, 9.56], [3.488, 2.173, 12.041], [6.226, 5.941, 5.861], [8.746, 0.332, 5.741], [5.338, 4.396, 9.287], [4.873, 4.994, 12.182], [8.416, 2.32, 7.515], [8.996, 0.635, 10.604], [4.238, 3.209, 9.334], [5.539, 1.998, 6.291], [4.389, 0.881, 6.02], [7.963, 7.979, 10.234], [9.364, 8.108, 12.723], [7.804, 1.372, 9.822], [3.386, 0.126, 7.062], [0.903, 5.181, 15.557], [0.545, 4.931, 10.12], [2.026, 5.938, 6.225], [2.211, 10.293, 10.346], [3.525, 9.904, 11.271], [6.816, 3.739, 9.154], [6.88, 1.986, 5.368], [7.811, 8.13, 5.603], [4.512, 8.522, 9.049], [0.859, 4.606, 8.521], [9.834, 1.73, 11.457], [8.931, 4.237, 13.868], [1.22, 8.806, 6.715], [0.386, 5.023, 11.749], [5.383, 5.245, 10.665], [9.922, 4.499, 5.978], [8.8, 5.603, 5.582], [1.813, 5.718, 7.826], [5.887, 7.891, 8.53], [4.128, 7.563, 16.45], [9.392, 4.64, 12.312], [6.879, 7.99, 12.764], [4.932, 5.23, 7.981], [3.539, 5.602, 5.759], [2.443, 2.338, 10.785], [1.347, 4.035, 12.646], [0.9, 5.006, 5.461], [4.175, 0.734, 11.942], [0.944, 9.45, 9.74], [4.781, 9.501, 10.329], [5.298, 7.226, 17.705], [4.967, 3.49, 6.067], [1.839, 7.519, 5.972], [2.532, 1.939, 13.373], [8.409, 1.913, 5.944], [7.998, 6.759, 7.819], [3.024, 1.074, 8.305], [6.221, 5.185, 22.117], [7.333, 3.435, 21.826], [4.938, 10.342, 19.506], [10.054, 10.432, 21.629], [0.287, 6.688, 17.633], [7.664, 1.686, 23.64], [6.075, 1.501, 19.866], [4.855, 1.682, 23.592], [10.053, 3.428, 21.624], [3.557, 10.432, 23.215], [10.148, 8.932, 15.914], [2.085, 10.431, 21.823], [7.334, 10.437, 21.827], [10.297, 0.321, 15.937], [0.969, 1.682, 22.106], [5.798, 5.374, 19.776], [0.971, 8.682, 22.108], [2.413, 8.683, 23.638], [2.412, 1.685, 23.631], [8.809, 3.432, 23.213], [0.971, 5.181, 22.106], [5.895, 3.77, 15.041], [7.55, 3.439, 14.063], [8.832, 5.706, 14.632], [6.222, 8.686, 22.115], [6.108, 8.564, 19.898], [9.895, 7.032, 19.435], [1.208, 7.489, 14.508], [4.805, 10.435, 21.632], [4.414, 6.994, 19.621], [9.865, 3.355, 19.567], [8.808, 10.434, 23.215], [7.666, 5.183, 23.642], [9.97, 10.423, 19.559], [10.107, 1.683, 23.585], [4.855, 5.184, 23.591], [2.083, 6.932, 21.824], [6.219, 1.685, 22.116], [5.076, 7.83, 15.164], [8.153, 3.765, 18.661], [3.558, 6.931, 23.216], [3.555, 3.432, 23.215], [7.241, 1.703, 18.104], [10.052, 6.931, 21.625], [4.855, 8.682, 23.588], [0.798, 1.718, 19.95], [2.412, 5.182, 23.637], [9.983, 3.054, 14.359], [2.884, 5.968, 18.927], [8.811, 6.933, 23.216], [7.665, 8.689, 23.642], [0.597, 3.507, 18.021], [6.734, 5.03, 18.066], [5.023, 1.926, 15.157], [4.804, 6.933, 21.632], [10.107, 5.18, 23.581], [4.804, 3.432, 21.633], [2.084, 3.434, 21.82], [10.107, 8.678, 23.584], [6.259, 3.18, 17.117], [0.683, 8.645, 19.918], [3.211, 8.726, 16.97], [1.553, 1.411, 16.082], [7.148, 8.402, 17.931], [0.165, 5.228, 19.966], [7.333, 6.936, 21.832], [1.847, 1.833, 18.095], [10.1, 6.968, 15.737], [3.713, 4.217, 14.663], [6.32, 10.289, 17.884], [3.326, 0.685, 18.665], [8.677, 1.037, 16.784], [8.072, 6.543, 18.567], [3.566, 5.91, 12.43], [8.792, 8.932, 18.972], [7.854, 7.783, 16.103], [3.2, 6.24, 16.131], [5.895, 5.317, 13.413], [6.376, 5.45, 16.052], [1.901, 5.13, 17.444], [3.209, 2.412, 15.306], [8.253, 10.122, 11.621], [0.725, 8.33, 10.864], [2.255, 5.673, 14.108], [6.742, 6.996, 14.522], [0.657, 0.046, 17.924], [0.469, 2.07, 12.98], [8.767, 1.496, 19.504], [3.555, 8.771, 19.775], [2.178, 9.224, 18.486], [0.312, 0.15, 13.799], [0.729, 8.678, 12.925], [2.575, 7.115, 11.135], [2.999, 3.323, 17.213]]}, "structure_after_r2SCAN": {"cell_angstrom": [10.5, 10.5, 29.0], "elements": "Si O Si Si Si O O O O Si O O Si O O O O O Si O O Si O O Si Si O Si O Si O O O O Si O O Si O Si O O O Si Si O Si Si Si O Si O O O Si O O O O O O O O Si O O O O O Si O O Hf O Hf O O O O O O Hf O O O Hf Hf O Hf O O Hf Hf Hf O O Hf O Hf O O Hf Hf Hf O Hf O O O Hf O O Hf Hf Hf O O O O O O Hf O O Hf O O O O O O O O O O Hf O O Hf Hf O O O O O O O O O O O Zr Zr O O Zr Zr O Zr O O Mg O Zr Mg O", "tags": "0000100111000100000111001101100111011011100001101100001110011011110010002212121222122121222221112111211221222211221221211221112222211111121111111111111111111111111111", "positions_angstrom": [[8.664, 9.329, 6.351], [10.185, 8.838, 6.29], [7.684, 6.596, 6.204], [7.259, 2.282, 8.63], [8.083, 8.505, 11.775], [2.057, 10.131, 6.272], [5.978, 1.662, 7.837], [0.93, 6.412, 12.24], [2.797, 8.815, 12.293], [2.846, 2.42, 9.158], [9.453, 3.037, 5.358], [3.985, 9.291, 7.748], [4.941, 5.082, 6.378], [10.126, 10.48, 9.53], [10.035, 4.465, 7.607], [1.264, 8.725, 8.336], [8.048, 9.364, 7.871], [1.68, 3.224, 8.404], [7.469, 8.053, 8.671], [4.509, 3.35, 12.195], [3.474, 7.442, 9.557], [3.457, 2.142, 12.004], [6.226, 5.941, 5.861], [8.746, 0.332, 5.741], [5.345, 4.378, 9.257], [4.758, 4.985, 12.065], [8.416, 2.32, 7.515], [9.009, 0.65, 10.514], [4.247, 3.193, 9.324], [5.539, 1.998, 6.291], [4.389, 0.881, 6.02], [7.979, 7.974, 10.221], [9.294, 7.991, 12.769], [7.727, 1.302, 9.802], [3.386, 0.126, 7.062], [0.683, 5.159, 15.321], [0.507, 4.956, 10.078], [2.026, 5.938, 6.225], [2.191, 10.292, 10.331], [3.493, 9.875, 11.259], [6.833, 3.738, 9.16], [6.88, 1.986, 5.368], [7.811, 8.13, 5.603], [4.512, 8.522, 9.049], [0.859, 4.606, 8.521], [9.806, 1.835, 11.275], [8.762, 4.179, 13.703], [1.22, 8.806, 6.715], [0.282, 5.039, 11.684], [5.356, 5.26, 10.605], [9.922, 4.499, 5.978], [8.8, 5.603, 5.582], [1.813, 5.718, 7.826], [5.887, 7.891, 8.53], [3.871, 7.523, 16.204], [9.283, 4.63, 12.183], [6.799, 8.087, 12.663], [4.932, 5.23, 7.981], [3.539, 5.602, 5.759], [2.42, 2.331, 10.753], [1.245, 4.055, 12.587], [0.9, 5.006, 5.461], [4.143, 0.708, 11.932], [0.911, 9.491, 9.703], [4.766, 9.496, 10.332], [5.017, 7.176, 17.455], [4.967, 3.49, 6.067], [1.839, 7.519, 5.972], [2.452, 1.935, 13.289], [8.409, 1.913, 5.944], [7.998, 6.759, 7.819], [3.024, 1.074, 8.305], [5.884, 5.131, 21.824], [6.996, 3.381, 21.533], [4.633, 10.283, 19.211], [9.718, 10.379, 21.336], [-0.006, 6.703, 17.348], [7.327, 1.632, 23.347], [5.751, 1.446, 19.583], [4.518, 1.629, 23.299], [9.716, 3.374, 21.331], [3.22, 10.378, 22.922], [9.93, 8.969, 15.507], [1.748, 10.378, 21.53], [6.998, 10.383, 21.534], [10.042, 0.356, 15.658], [0.633, 1.628, 21.812], [5.479, 5.327, 19.538], [0.634, 8.628, 21.815], [2.076, 8.629, 23.345], [2.075, 1.631, 23.338], [8.472, 3.378, 22.92], [0.634, 5.127, 21.814], [5.73, 3.728, 14.817], [7.375, 3.382, 13.814], [8.628, 5.635, 14.474], [5.885, 8.633, 21.822], [5.802, 8.521, 19.627], [9.591, 6.988, 19.147], [1.159, 7.489, 14.411], [4.468, 10.381, 21.339], [4.097, 6.941, 19.345], [9.55, 3.295, 19.278], [8.472, 10.381, 22.922], [7.329, 5.13, 23.349], [9.667, 10.376, 19.264], [9.77, 1.629, 23.292], [4.519, 5.13, 23.298], [1.747, 6.878, 21.531], [5.882, 1.632, 21.823], [4.817, 7.745, 14.911], [7.849, 3.703, 18.398], [3.221, 6.878, 22.923], [3.218, 3.378, 22.922], [6.94, 1.647, 17.834], [9.715, 6.877, 21.332], [4.518, 8.628, 23.295], [0.48, 1.662, 19.672], [2.075, 5.128, 23.344], [9.799, 2.982, 14.202], [2.543, 5.937, 18.707], [8.474, 6.879, 22.923], [7.328, 8.635, 23.349], [0.258, 3.441, 17.718], [6.438, 4.978, 17.838], [4.894, 1.859, 14.946], [4.467, 6.879, 21.339], [9.77, 5.127, 23.288], [4.467, 3.379, 21.34], [1.747, 3.38, 21.527], [9.77, 8.624, 23.291], [5.942, 3.147, 16.9], [0.375, 8.608, 19.635], [2.975, 8.721, 16.683], [1.331, 1.398, 15.846], [6.859, 8.358, 17.68], [-0.125, 5.173, 19.654], [6.996, 6.882, 21.539], [1.555, 1.797, 17.857], [9.904, 6.982, 15.428], [3.587, 4.159, 14.562], [6.018, 10.234, 17.606], [3.021, 0.614, 18.368], [8.396, 1.008, 16.533], [7.766, 6.491, 18.352], [3.42, 5.846, 12.286], [8.5, 8.886, 18.686], [7.656, 7.787, 15.896], [2.966, 6.174, 15.977], [5.767, 5.339, 13.278], [6.219, 5.41, 15.846], [1.568, 5.072, 17.237], [3.096, 2.35, 15.22], [8.424, 10.099, 11.601], [0.604, 8.407, 10.844], [2.138, 5.65, 13.98], [6.553, 7.001, 14.339], [0.357, 0.006, 17.632], [0.409, 2.112, 12.824], [8.451, 1.436, 19.238], [3.24, 8.717, 19.491], [1.888, 9.18, 18.178], [0.221, 0.192, 13.587], [0.649, 8.73, 12.893], [2.443, 7.126, 11.054], [2.726, 3.301, 17.086]]}, "run_times": ["melt and quench of 2 cells with the learned potential PET-MAD, 64 runs (166 atoms): 2,265 to 5,915 s each on 4 vCPUs (AMD EPYC, Intel Xeon).", "r²SCAN relaxation, 128 runs (166 atoms): 116 to 1,186 s each on 16 vCPUs (AMD EPYC, Intel Xeon).", "HSE06 single point, 4 runs (166 atoms): 663 to 795 s each on 16 vCPUs (AMD EPYC, Intel Xeon)."]}